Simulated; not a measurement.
{"material": "amorphous SiO₂/largely crystalline HfO₂ with an oxide layer of 50% Pr and 50% Ti, at 3.6×10¹⁴ cations/cm²", "family": "thinner and thicker dipole layers between amorphous silica and largely crystalline hafnia", "design": {"dopant": "Pr", "codopant": "Ti", "share": 50, "cations": 4}, "added_cations_1e14_per_cm2": {"Pr": 1.81, "Ti": 1.81}, "method": "Learned potentials made this structure. NEP89 quenched the two films, and PET-MAD relaxed them, and then, with every mass set to 25 u, melted the middle of the stack at 5000 K, held it at 3200 K for 4.5 ps, cooled it to 1400 K in 9 ps and then to 100 K, and relaxed it. r²SCAN in our DFT code at 500 eV (PAW, Γ point, dipole correction) then relaxed it for up to 12 steps, towards 0.12 eV/Å. Atoms tagged 0 stayed where the potentials put them, and those tagged 2 moved as one body. The undoped stacks' and crystalline oxides' values were calculated beforehand in our DFT code, with the same PAW files. A threshold shift is the vacuum step of a blank, which is the same stack with a layer of HfO₂, less this stack's. The learned potential is poor for open 4f shells, so it melted La in place of Pr, and only the DFT relaxation tells the two apart. There Pr is trivalent, with its 4f electrons held in the core, so their levels are left out of the gap. The blank's layer has as many cations as this one. What HSE06 adds to the blank is taken from a blank with eight. No cell was tested for whether bonds still join the silica to the hafnia.", "check_against_measurements": "At this dose the method failed its check. With La, Al and Y, mean shifts from the blank were 0.165 V off, where predicting no shift gives 0.166, though the three came out in the measured order. From the stack with no layer, which wasn't the check's zero, they were 0.05 V off. The measured values were interpolated or scaled from other doses, and the other elements and quantities are unchecked at this one. No measured shift was compared for Pr. Measured with Ti alone, in other stacks: about +0.25 V for 1 nm of its oxide (Maeng et al., Applied Physics Letters 96, 082905, 2010).", "limits": "There is no silicon channel, gate metal or fixed charge, and the layer was put at the interface by hand. The potentials have no explicit long-range electrostatics. PET-MAD's energies favour large dipoles more than r²SCAN's do, so it probably exaggerates differences between layers. The slab's free faces can set its gap. The melt's height is fixed by an assumed volume for each oxide, which the added thickness mostly repeats.", "note": "This is one small glass. Its step scatters from glass to glass by 0.6 to 1.2 V, depending on the layer, so only the mean of many is a prediction. A state's shares are as our DFT code divides it among the atoms, and another division would give other shares.", "caution": "Some of these results are doubtful; see the notes after them.", "zero_of_the_shifts": "The blank only adds HfO₂ to HfO₂, which should shift nothing, yet its vacuum step lies 0.21 ± 0.05 V from that of the stack with no layer, for an unknown cause. So the zero of these shifts is unsure by about that much, and those from the blank were mostly more negative than the measured ones.", "threshold_shift_of_all_cells_V": {"mean": -0.266, "standard_error": 0.067, "cells": 128, "mean_from_the_stack_with_no_layer": -0.053}, "r2SCAN": {"vacuum_step_hafnia_less_silica_eV": -2.244, "slab_gap_eV": 3.733, "highest_filled_state_shares": {"O": 0.94, "Si": 0.02, "Hf": 0.02, "Ti": 0.02, "Pr": 0.0}, "lowest_empty_state_shares": {"O": 0.2, "Si": 0.01, "Hf": 0.02, "Ti": 0.75, "Pr": 0.01}, "threshold_shift_V": -0.127, "largest_force_left_eV_per_angstrom": 0.913, "dopants": {"Pr": {"effective_coordination_number": 5.74, "oxygen_bond_angstrom": 2.469, "share_of_its_oxygens_on_Si": 0.67, "share_of_its_oxygens_on_Hf": 0.6}, "Ti": {"effective_coordination_number": 3.98, "oxygen_bond_angstrom": 1.842, "share_of_its_oxygens_on_Si": 0.75, "share_of_its_oxygens_on_Hf": 0.12}}, "Si_O_Si_bridges": 39, "oxygens_on_one_Si": 18, "O_O_bonds": 0}, "structure_from_the_learned_potentials": {"cell_angstrom": [10.5, 10.5, 28.0], "elements": "O O Si O Si Si Si O O O O Si O O O O O O O Si O Si O Si O Si Si O O Si O Si O O O O O Si O O Si O Si Si O O Si O O O O Si Si O O O Si O Si O O O O O O O O Si O Si Si O O O O O Hf O O Hf Hf Hf O O Hf O O O O O Hf O O Hf Hf Hf Hf O O O O O Hf O Hf O O O Hf O O O O O O O Hf Hf Hf Hf Hf O Hf Hf O O O O O O Hf O O Hf O O O Hf O O Hf O O O O O Ti Pr Pr O O Ti O O O", "tags": "10101110010010010110101010010010010000111011101000000100111001110110001011212111111121122221121212111121122121122222111111212111111121111221111111111111111", "positions_angstrom": [[10.47, 2.781, 12.945], [4.858, 1.587, 7.541], [5.04, 6.86, 9.428], [4.294, 5.002, 6.619], [1.271, 8.222, 13.393], [3.365, 0.569, 11.253], [6.286, 4.306, 14.441], [9.667, 4.363, 6.024], [8.791, 8.791, 8.167], [1.727, 0.614, 11.492], [9.619, 6.216, 7.687], [8.195, 3.984, 6.645], [4.636, 5.76, 10.559], [8.882, 0.385, 5.072], [7.023, 5.058, 6.288], [9.798, 3.517, 10.419], [2.601, 3.229, 5.808], [4.051, 1.182, 12.566], [7.485, 2.342, 10.43], [2.325, 1.642, 5.909], [2.543, 2.95, 20.194], [7.65, 1.052, 5.918], [3.627, 6.393, 12.798], [9.894, 7.629, 8.424], [3.6, 1.446, 9.926], [5.708, 5.776, 6.876], [1.197, 8.036, 6.148], [1.337, 4.647, 11.61], [0.794, 8.129, 7.745], [0.125, 5.529, 6.593], [4.109, 9.664, 10.927], [8.999, 10.402, 8.173], [2.305, 1.253, 7.512], [6.952, 5.558, 15.222], [0.942, 1.291, 5.166], [7.701, 0.554, 7.47], [5.988, 5.991, 8.464], [3.509, 1.893, 8.418], [6.734, 10.368, 10.987], [9.421, 5.196, 12.403], [4.606, 5.255, 12.087], [0.524, 9.231, 5.295], [5.639, 9.196, 11.269], [1.18, 4.555, 15.54], [9.235, 8.551, 16.032], [8.339, 3.732, 8.241], [10.395, 3.995, 11.845], [3.242, 3.494, 8.428], [4.696, 9.592, 6.984], [5.389, 7.23, 6.215], [7.774, 2.646, 5.866], [4.857, 0.524, 6.283], [4.173, 8.086, 6.892], [7.648, 5.056, 10.379], [3.883, 7.493, 8.386], [3.593, 0.827, 5.3], [8.262, 3.657, 9.847], [5.904, 8.007, 10.178], [2.248, 5.388, 12.762], [1.544, 5.079, 7.253], [6.196, 0.616, 5.385], [2.694, 8.928, 13.365], [0.129, 9.142, 12.685], [9.86, 7.295, 10.006], [0.556, 6.672, 5.527], [9.076, 0.392, 9.698], [1.183, 6.687, 12.945], [10.387, 0.167, 5.652], [2.803, 8.039, 6.032], [2.924, 4.26, 7.023], [8.009, 0.85, 10.854], [10.269, 0.291, 7.263], [5.017, 2.918, 19.658], [8.435, 1.136, 20.076], [6.031, 4.667, 21.104], [1.007, 1.384, 18.551], [1.756, 6.413, 22.081], [5.048, 6.36, 19.49], [6.271, 1.286, 16.748], [0.6, 7.356, 16.887], [5.231, 3.018, 17.458], [8.341, 8.314, 17.907], [7.478, 3.238, 14.089], [8.376, 8.346, 20.099], [9.441, 1.164, 21.858], [2.129, 4.612, 14.228], [0.826, 0.709, 14.278], [6.029, 1.166, 21.111], [8.227, 2.914, 22.205], [3.086, 8.165, 22.042], [6.919, 6.419, 20.486], [8.932, 0.926, 15.546], [2.662, 6.411, 20.232], [1.756, 9.91, 22.084], [4.04, 8.067, 20.162], [6.92, 2.915, 20.486], [1.585, 3.224, 18.265], [8.225, 6.409, 22.201], [4.424, 6.861, 15.506], [4.207, 8.226, 18.032], [4.026, 1.17, 18.049], [9.351, 6.322, 16.935], [9.443, 4.665, 21.846], [5.675, 8.677, 12.8], [5.134, 10.017, 17.373], [3.082, 1.162, 22.032], [0.004, 2.906, 21.142], [4.474, 9.865, 15.525], [6.919, 9.916, 20.489], [8.364, 4.67, 20.081], [7.09, 9.995, 18.414], [8.225, 9.91, 22.211], [0.004, 6.412, 21.145], [0.003, 9.91, 21.154], [6.029, 8.166, 21.112], [0.716, 4.66, 22.918], [3.982, 4.7, 20.182], [4.06, 1.182, 20.197], [5.432, 6.69, 17.174], [8.599, 4.709, 17.993], [10.469, 10.102, 15.776], [0.802, 8.158, 14.965], [9.441, 8.165, 21.854], [0.766, 9.976, 18.883], [3.084, 4.666, 22.03], [6.6, 8.237, 16.733], [1.611, 5.712, 16.57], [2.425, 9.832, 20.132], [5.082, 3.483, 15.252], [3.478, 4.121, 18.11], [4.363, 8.375, 14.234], [4.931, 9.92, 19.745], [0.716, 1.165, 22.928], [9.223, 2.747, 14.68], [8.809, 3.12, 16.682], [8.028, 7.392, 12.339], [9.533, 10.316, 17.773], [1.755, 2.912, 22.079], [0.715, 8.159, 22.926], [7.461, 6.562, 18.542], [8.116, 1.308, 17.525], [10.49, 4.292, 18.482], [3.541, 4.066, 12.354], [10.498, 8.032, 18.646], [6.082, 4.772, 17.496], [1.421, 9.439, 17.055], [8.689, 6.386, 11.119], [8.743, 6.66, 14.386], [3.205, 2.349, 14.131], [8.938, 0.807, 12.192], [1.525, 3.085, 16.17], [0.247, 0.481, 12.526], [7.238, 2.875, 18.517], [5.917, 4.919, 12.947], [10.155, 4.602, 15.001]]}, "structure_after_r2SCAN": {"cell_angstrom": [10.5, 10.5, 28.0], "elements": "O O Si O Si Si Si O O O O Si O O O O O O O Si O Si O Si O Si Si O O Si O Si O O O O O Si O O Si O Si Si O O Si O O O O Si Si O O O Si O Si O O O O O O O O Si O Si Si O O O O O Hf O O Hf Hf Hf O O Hf O O O O O Hf O O Hf Hf Hf Hf O O O O O Hf O Hf O O O Hf O O O O O O O Hf Hf Hf Hf Hf O Hf Hf O O O O O O Hf O O Hf O O O Hf O O Hf O O O O O Ti Pr Pr O O Ti O O O", "tags": "10101110010010010110101010010010010000111011101000000100111001110110001011212111111121122221121212111121122121122222111111212111111121111221111111111111111", "positions_angstrom": [[10.265, 3.174, 13.063], [4.858, 1.587, 7.541], [4.977, 6.803, 9.429], [4.294, 5.002, 6.619], [1.018, 8.785, 13.562], [3.246, 0.637, 11.288], [6.141, 4.918, 14.301], [9.667, 4.363, 6.024], [8.791, 8.791, 8.167], [1.589, 0.811, 11.439], [9.619, 6.216, 7.687], [8.195, 3.984, 6.645], [4.49, 5.616, 10.398], [8.882, 0.385, 5.072], [7.023, 5.058, 6.288], [9.687, 3.666, 10.482], [2.601, 3.229, 5.808], [3.827, 0.94, 12.804], [7.376, 2.414, 10.319], [2.325, 1.642, 5.909], [2.375, 3.967, 20.128], [7.65, 1.052, 5.918], [3.212, 6.545, 12.301], [9.894, 7.629, 8.424], [3.599, 1.524, 9.976], [5.708, 5.776, 6.876], [1.197, 8.036, 6.148], [1.126, 5.039, 11.642], [0.794, 8.129, 7.745], [0.125, 5.529, 6.593], [4.01, 9.742, 10.897], [8.999, 10.402, 8.173], [2.305, 1.253, 7.512], [7.175, 5.994, 14.988], [0.942, 1.291, 5.166], [7.701, 0.554, 7.47], [5.988, 5.991, 8.464], [3.509, 1.893, 8.418], [6.675, 10.418, 10.793], [9.185, 5.437, 12.445], [4.283, 5.3, 11.962], [0.524, 9.231, 5.295], [5.564, 9.297, 11.209], [1.154, 5.314, 15.481], [8.695, 9.624, 15.725], [8.339, 3.732, 8.241], [10.208, 4.287, 11.87], [3.242, 3.494, 8.428], [4.696, 9.592, 6.984], [5.389, 7.23, 6.215], [7.774, 2.646, 5.866], [4.857, 0.524, 6.283], [4.173, 8.086, 6.892], [7.526, 5.131, 10.368], [3.883, 7.493, 8.386], [3.593, 0.827, 5.3], [8.163, 3.749, 9.832], [5.763, 7.946, 10.298], [1.773, 6.025, 12.735], [1.544, 5.079, 7.253], [6.196, 0.616, 5.385], [2.488, 9.263, 13.358], [-0.16, 9.656, 12.893], [9.812, 7.287, 10.01], [0.556, 6.672, 5.527], [9.062, 0.441, 9.683], [0.753, 7.256, 13.06], [10.387, 0.167, 5.652], [2.803, 8.039, 6.032], [2.924, 4.26, 7.023], [7.928, 0.944, 10.755], [10.269, 0.291, 7.263], [4.845, 3.986, 19.605], [8.269, 2.238, 19.927], [5.86, 5.737, 21.006], [0.692, 2.383, 18.548], [1.585, 7.484, 21.983], [4.856, 7.464, 19.419], [6.154, 2.318, 16.802], [0.701, 8.153, 17.072], [5.051, 4.123, 17.349], [8.134, 9.303, 17.708], [7.118, 3.645, 13.96], [8.199, 9.383, 20.002], [9.27, 2.235, 21.76], [2.027, 5.179, 14.118], [0.866, 1.17, 14.219], [5.858, 2.237, 21.013], [8.056, 3.985, 22.107], [2.915, 9.235, 21.944], [6.748, 7.49, 20.388], [8.97, 1.999, 15.595], [2.463, 7.484, 20.13], [1.585, 10.981, 21.986], [3.847, 9.162, 20.096], [6.748, 3.986, 20.388], [1.421, 4.176, 18.226], [8.054, 7.479, 22.103], [4.276, 8.123, 15.361], [3.801, 9.317, 17.979], [3.792, 2.274, 17.98], [9.31, 7.434, 16.893], [9.272, 5.736, 21.748], [5.65, 9.107, 12.817], [4.965, 11.135, 17.354], [2.911, 2.233, 21.934], [-0.166, 3.977, 21.044], [4.279, 11.146, 15.474], [6.748, 10.987, 20.391], [8.231, 5.726, 19.99], [6.934, 11.045, 18.354], [8.054, 10.981, 22.114], [-0.167, 7.483, 21.047], [-0.168, 10.981, 21.056], [5.858, 9.237, 21.015], [0.545, 5.73, 22.82], [3.814, 5.77, 20.088], [3.887, 2.262, 20.12], [5.031, 7.822, 17.138], [8.522, 5.777, 17.911], [10.203, 10.893, 15.687], [0.523, 8.769, 15.119], [9.27, 9.235, 21.756], [0.601, 10.928, 18.789], [2.913, 5.737, 21.932], [6.264, 9.326, 16.805], [1.62, 6.532, 16.43], [2.27, 10.907, 20.059], [4.897, 4.28, 15.239], [3.273, 5.178, 18.11], [4.246, 9.654, 14.096], [4.766, 10.995, 19.619], [0.545, 2.235, 22.83], [8.937, 3.786, 14.651], [8.657, 4.145, 16.678], [7.918, 7.75, 12.177], [9.329, 11.163, 17.718], [1.584, 3.982, 21.981], [0.544, 9.23, 22.828], [7.298, 7.546, 18.434], [8.017, 2.344, 17.552], [10.417, 5.408, 18.393], [3.682, 3.863, 12.338], [10.459, 8.97, 18.715], [5.69, 5.943, 17.27], [1.21, 10.311, 16.976], [8.475, 6.566, 11.068], [8.732, 7.507, 14.283], [3.167, 2.736, 14.176], [8.81, 1.093, 12.111], [1.478, 3.885, 16.195], [0.122, 0.979, 12.513], [7.045, 4.049, 18.414], [5.581, 5.581, 12.927], [10.118, 5.467, 14.982]]}, "notes_on_the_results": {"known_limit": "Where our DFT code holds a lanthanide's 4f shell in the core, it uses pslibrary's PAW files with an added f projector. That projector was set by agreement with VASP, so a repeat in VASP isn't wholly independent. "}, "run_times": ["melt and quench of 2 cells with the learned potential PET-MAD, 64 runs (155 atoms): 2,982 to 7,378 s each on 4 vCPUs (AMD EPYC, Intel Xeon).", "r²SCAN relaxation in our DFT code, 128 runs (155 atoms): 131 to 1,157 s each on 16 vCPUs (AMD EPYC, Intel Xeon).", "HSE06 single point in our DFT code, 4 runs (155 atoms): 582 to 663 s each on 16 vCPUs (AMD EPYC)."]}